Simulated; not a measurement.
{"formula": "KCuHfTeSe2", "space_group": "P2_1/m", "property": "electric field gradients and quadrupole couplings", "method": {"name": "r²SCAN+rVV10", "program": "dft", "known_error": "In our tests on 74 crystals, 83 quadrupole couplings of various elements lay typically 10% from the measured ones, and within 25% four times in five, though small ones can be far off."}, "notes": ["The gradients are for atoms at rest. Vzz is the tensor's principal value of largest size. A coupling is the size of eQVzz/h, for the isotope's tabulated quadrupole moment Q (Stone, IAEA, INDC(NDS)-0833, 2021). A site's number counts its element's sites in the structure's order.", "Spin–orbit coupling is left out, which can move the gradients at and beside Hf and Te. In our tests it moved some heavy elements' by next to nothing, and Bi's in Bi₂Se₃ by over half.", "The remaining notes are on the crystal's structure and ground state.", "r²SCAN+rVV10 puts Cu's and Ag's filled d levels too high, so such a compound's gap is typically 0.6 to 1.1 eV too narrow, and can close."], "caution": "Some of these results are doubtful; see the notes after them.", "structure": {"cell": {"a": 8.564, "b": 3.932, "c": 9.783, "beta": 110.73}, "sites": [["K", "2e", 0.2842, 0.25, 0.2647], ["Cu", "2e", 0.4185, 0.25, 0.9048], ["Hf", "2e", 0.8166, 0.25, 0.3391], ["Te", "2e", 0.7492, 0.25, 0.037], ["Se", "2e", 0.3884, 0.25, 0.6463], ["Se", "2e", 0.9554, 0.25, 0.6365]], "relaxed_in": "r²SCAN+rVV10", "starting_structure": "a calculated one from the Open Quantum Materials Database"}, "values": {"sites": {"K": {"Vzz_1e21_V_per_m2": -0.78, "asymmetry": 0.48, "isotope": "39K", "quadrupole_coupling_size_MHz": 1.14, "highest_NQR_line_MHz": 0.592}, "Cu": {"Vzz_1e21_V_per_m2": 1.78, "asymmetry": 0.01, "Vzz_axis": "at 15° to its shortest bond (to Se)", "isotope": "63Cu", "quadrupole_coupling_size_MHz": 9.49, "highest_NQR_line_MHz": 4.74}, "Hf": {"Vzz_1e21_V_per_m2": -8.1, "asymmetry": 0.64, "isotope": "177Hf", "quadrupole_coupling_size_MHz": 660, "highest_NQR_line_MHz": 135}, "Te": {"Vzz_1e21_V_per_m2": 14.6, "asymmetry": 0.85}, "Se1": {"Vzz_1e21_V_per_m2": 8.15, "asymmetry": 0.74}, "Se2": {"Vzz_1e21_V_per_m2": -3.74, "asymmetry": 0.71}}}, "ground_state": {"method": "r²SCAN+rVV10", "program": "dft", "energy_above_hull_meV_per_atom": 0, "magnetic_order": "none"}, "notes_on_the_results": {"notes": ["By Löwdin's projections, Cu's d orbitals hold 9.79 electrons, and dxy + dx²−y² − (dxz + dyz)/2 − dz² is +0.03, with z along the axis of Vzz. These counts move charge from anions to cations, so they compare only between sites with like neighbours, and to about 0.03 electron. A positive imbalance makes Vzz more positive, but uneven p orbitals, which aren't counted, often outweigh it.", "At K, Hf, Te, Se1 and Se2, a coarser mesh of k-points may change the gradient by up to a quarter, or by 0.04 × 10²¹ V/m² where it is small.", "Where the asymmetry is near 1, Vzz's sign and axis say little."]}, "run_times": {"this_property": ["r²SCAN+rVV10 single point with electric field gradients, 2 runs (12 atoms): 25 s (300 k-points) and 61 s (600 k-points) on 16 vCPUs (Intel Xeon).", "r²SCAN+rVV10 single point (12 atoms, 300 k-points): 21 s on 16 vCPUs (AMD EPYC).", "Together these used 29 vCPU-minutes."]}}